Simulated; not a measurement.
{"step": "N(CH3)2* + HCOOH* → HN(CH3)2* + HCOO*", "face": "Mo(110)", "about": "Part of a network of reactions for the thermal atomic layer deposition of Mo on itself. The slab was cut from the crystal at rev-vdW-DF2's lattice (a = 3.149 Å), and is 6.7 Å thick, with its lowest 50% of atoms held. In rev-vdW-DF2's tests of this slab with Cl, CO and an adatom, a finer k-mesh than the energies' moved an energy of adsorption by up to 0.03 eV (1.5%), a wider cell (where the site was the same) by 0.02 eV (0.8%), and more held layers by 0.02 eV (0.9%), where the percentages are of those energies' mean size. ", "method": "Plane-wave PAW DFT in our DFT code. rev-vdW-DF2 made the structures and vibrations, from starts that learned potentials proposed, and r²SCAN+rVV10, optB88-vdW and RPBE are single points on those structures. optB88-vdW is close kin to rev-vdW-DF2, so their agreement shows little, and RPBE has no dispersion, so it binds large fragments too weakly. A star marks what is adsorbed. Each fragment is alone in its cell on a clean face, where a film that grows is crowded and rough. Energies are electronic, with no zero-point energy unless they say so. The slab is Mo64, with its lowest 32 atoms held, in a cell of 1.12 nm² by 25 Å, with a dipole correction. Its k-mesh is 2×2 shifted for structures and 3×3 for energies, which are extrapolated from a Gaussian smearing of 0.2 eV. Each energy had a search for lower electronic states. rev-vdW-DF2's also tested for a magnet, and the other methods have spin only where it found one. Wavenumbers are with the slab held still, so by the reduced mass the stretch of a bond to one of its atoms is too low, by up to about half where that atom is much the lighter. Reactants and products are each at their lowest found, and apart, from runs that aren't among those timed here. Atoms count as bonded within 1.22 times the sum of their covalent radii plus 0.1 Å, and hollows of different stacking aren't told apart.", "search": "The learned potential PET-MAD began 18 scans and 40 guesses with the bonds half made, and refined the lowest, which it also tried at 24 other places. Another learned potential climbed from 32 copies of the lowest tops. DFT tried 3 of the lowest paths, and a lower one may exist. Moves between sites and conformers are taken to be faster than the step. One calculator jumped between all these structures, which is the likely cause of any warning on its trajectory's energy.", "known_errors": ["Against 15 barriers of small molecules on Ru, Rh, Ir and NiAl, derived from measurements (three are those of functionals that match molecular beams, one of them RPBE), the mean absolute error was 0.41 eV (46% of the mean size) in rev-vdW-DF2, 0.50 (55%) in r²SCAN+rVV10, 0.35 (39%) in optB88-vdW and 0.16 (18%) in RPBE. On average rev-vdW-DF2 put the 7 from the gas 0.56 eV (77%) too low, the 5 splittings on the surface 0.29 eV (31%) too low and the 3 recombinations 0.28 eV (22%) too high. In rev-vdW-DF2, 29 differences between them of over 0.2 eV (0.87 on average) were 58% off, and 86% had the right sign. So rev-vdW-DF2 missed our pass mark (0.2 eV and 25%, with differences under 50% off and 85% right in sign). RPBE met it. Trends between faces are barely tested. No measured case had a halogen, a precursor or a large ligand, or was on Mo or a silicide.", "A random 162 steps were searched again on PET-MAD alone, about three times as hard and from another seed. In rev-vdW-DF2 its top was over 0.1 eV lower (about 14% of a typical barrier) in 24, and that much higher in 11. Only 10 of the lower ones were converged saddles that lead to the products, and those were at most 0.5 eV lower.", "As a test of the program alone, VASP made r²SCAN+rVV10 single points on the same structures for 1099 steps of smaller fragments without spin. Its barriers differed from our DFT code's by a mean 0.004 eV (0.6% of their mean size), and by at most 0.03."], "outcome": "The top is a saddle that was converged on DFT's forces, with a negative curvature along its mode. DFT relaxations from its two sides gave the structures before and after it. Those could stop at 0.05 eV/Å, so either may be a shelf and no true minimum.", "top_above_the_reactants_eV": {"rev-vdW-DF2": 0.71, "r²SCAN+rVV10": 0.72, "optB88-vdW": 0.75, "RPBE": 0.6, "range": "0.15 eV, 22% of their mean size (0.04 eV without RPBE)"}, "reaction_energy_eV": {"rev-vdW-DF2": -0.39, "r²SCAN+rVV10": -0.42, "optB88-vdW": -0.4, "RPBE": -0.59, "range": "0.20 eV, 44% of their mean size (0.03 eV without RPBE)", "signs": "agree"}, "rates": {"about": "By transition-state theory, at kT/h over the highest in free energy of the top and the two sides, with no tunnelling, diffusion or count of equivalent paths. Where two fragments meet, a constant is per site, and is to be multiplied by both coverages. The adsorbate's atoms vibrate harmonically on a rigid slab, with imaginary modes and those under 50 cm⁻¹ raised to that, which understates the entropy of what is loosely bound.", "°C": [200, 300, 400], "forward": {"rev-vdW-DF2_zero_point_change_to_the_top_eV": -0.05, "rev-vdW-DF2_prefactor_over_the_top_at_300_°C_per_s": "1.1e+13", "log10_rate_constant_per_s": {"rev-vdW-DF2": [5.9, 7.2, 8.1], "r²SCAN+rVV10": [5.8, 7.1, 8.0], "optB88-vdW": [5.5, 6.9, 7.8], "RPBE": [7.1, 8.2, 8.9], "range": [1.6, 1.3, 1.1], "range_without_RPBE": [0.4, 0.3, 0.3]}}, "backward": {"rev-vdW-DF2_zero_point_change_to_the_top_eV": -0.13, "rev-vdW-DF2_prefactor_over_the_top_at_300_°C_per_s": "3.8e+12", "log10_rate_constant_per_s": {"rev-vdW-DF2": [2.2, 4.0, 5.4], "r²SCAN+rVV10": [1.8, 3.7, 5.1], "optB88-vdW": [1.7, 3.7, 5.0], "RPBE": [1.3, 3.3, 4.7], "range": [0.9, 0.7, 0.7], "range_without_RPBE": [0.5, 0.3, 0.4]}}}, "in_rev-vdW-DF2": {"apart": {"N(CH3)2*": "N to 2 Mo", "HCOOH*": "O to 2 Mo; C to 1 Mo; O to 1 Mo", "HN(CH3)2*": "N to 1 Mo", "HCOO*": "O to 2 Mo (×2); C to 2 Mo"}, "along_the_path": {"before": {"eV_against_the_top_on_the_structures_mesh": -0.48, "parting_O13–H14_Å": 0.98, "forming_N5–H14_Å": 3.43, "bonded": "N to 2 Mo; O to 1 Mo (×2); C to 3 Mo"}, "top": {"eV_against_the_top_on_the_structures_mesh": 0.0, "parting_O13–H14_Å": 0.99, "forming_N5–H14_Å": 2.3, "bonded": "N to 1 Mo; O to 1 Mo (×2); C to 3 Mo"}, "after": {"eV_against_the_top_on_the_structures_mesh": -0.93, "parting_O13–H14_Å": 1.98, "forming_N5–H14_Å": 1.03, "bonded": "N to 1 Mo; O to 1 Mo (×2); C to 3 Mo; H to 1 Mo"}}, "at_the_top": {"bonds_to_the_slab_Å": {"N5–Mo(s)": [2.06], "O10–Mo(s)": [2.03], "C11–Mo(s)": [2.33, 2.37, 2.64], "O13–Mo(s)": [2.26]}, "own_bonds_Å": {"C1–N5": 1.46, "N5–C6": 1.47, "O10–C11": 1.35, "C11–O13": 1.47}, "bader_charge_e": -1.33, "bader_charges_e": {"C1": 0.28, "N5": -1.08, "C6": 0.32, "O10": -1.06, "C11": 0.63, "O13": -1.05}, "work_function_eV": {"clean": 4.84, "with_it": 4.18}, "d_band_centre_of_the_bonded_atoms_when_clean_eV": -0.21, "largest_move_of_a_slab_atom_Å": 0.17, "wavenumbers_cm-1": "122i 74 105 132 134 155 186 207 253 272 292 301 309 392 504 523 615 777 891 1002 1007 1028 1076 1082 1108 1153 1169 1259 1342 1377 1396 1401 1428 1449 2531 2656 2876 2906 2930 2955 2960 3354", "structure_Å": "C1 0.00 0.00 2.69; H2 0.12 -0.42 3.71; H3 0.91 -0.40 2.15; H4 0.09 1.10 2.76; N5 -1.25 -0.42 2.06; C6 -2.04 -1.28 2.96; H7 -1.46 -2.17 3.28; H8 -2.97 -1.60 2.48; H9 -2.33 -0.72 3.87; O10 -4.40 0.51 2.16; C11 -4.24 1.81 1.84; H12 -5.02 2.50 2.30; O13 -2.94 2.33 2.26; H14 -2.40 1.53 2.47; Mo(s) -1.62 0.11 0.10; Mo(s) -4.39 0.14 0.17; Mo(s) -5.28 2.77 -0.01; Mo(s) -2.50 2.71 0.08"}}, "run_times": ["a search for a fragment's poses with the learned potential PET-MAD (73 atoms): 129 s on 16 vCPUs (AMD EPYC).", "a search for a step's saddles with the learned potential PET-MAD (78 atoms): 1,581 s on 16 vCPUs (AMD EPYC).", "rev-vdW-DF2 search for a saddle and its ends in our DFT code, with the learned potential PET-MAD choosing the steps, 2 runs (78 atoms): 734 to 1,076 s each on 16 vCPUs (AMD EPYC).", "rev-vdW-DF2 relaxation of a slab in our DFT code (64 atoms): 29 s on 16 vCPUs (AMD EPYC).", "rev-vdW-DF2 single point on a slab in our DFT code, with a search for lower electronic states, 3 runs (64 to 78 atoms): 20 to 314 s each on 16 vCPUs (AMD EPYC).", "r²SCAN+rVV10 single point on a slab in our DFT code, with a search for lower electronic states, 2 runs (64 to 78 atoms): 166 to 268 s each on 16 vCPUs (AMD EPYC).", "optB88-vdW single point on a slab in our DFT code, with a search for lower electronic states, 2 runs (64 to 78 atoms): 41 to 66 s each on 16 vCPUs (AMD EPYC).", "RPBE single point on a slab in our DFT code, with a search for lower electronic states, 2 runs (64 to 78 atoms): 45 to 66 s each on 16 vCPUs (AMD EPYC).", "searches for saddles and their ends with a learned potential, and not DFT (78 atoms): 22 s on one shared H100.", "rev-vdW-DF2 force constants of an adsorbate by finite differences in our DFT code, 3 runs (78 atoms): 438 to 671 s each on 16 vCPUs (AMD EPYC)."]}